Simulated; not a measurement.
{"formula": "LaTaO4", "space_group": "P2/c", "property": "refractive index and optical absorption", "method": {"name": "r²SCAN by independent particles, moved to HSE06's gap, without excitons, local fields, phonons or spin–orbit coupling", "program": "dft", "known_error": "In our tests on 54 crystals with direct gaps over 1.2 eV, it missed the refractive index measured below the gap by 3% on average, while Abbe numbers were about a quarter too high, and absorption near the edge was often only half the measured."}, "notes": ["r²SCAN misplaces the f levels of La, so the transitions from or to them are unreliable.", "The onsets share the error of HSE06's gap. In our tests on 35 oxides of early transition metals to which it gave over 4 eV, HSE06's gap was always wider than the measured one, mostly an edge of absorption, by 1.0 eV on average.", "Coordinates of k are in the reciprocal axes of the conventional cell.", "The remaining notes are on the crystal's structure and ground state.", "In a wide-gap oxide of Ti, V, Nb, Ta, Mo or W, the gap in r²SCAN is typically 0 to 15% below the measured edge of absorption, by our tests."], "values": {"refractive_index_at_long_wavelengths": 2.04, "electronic_permittivity": 4.14, "refractive_index_at_589_nm": 2.07, "refractive_index_at_589_nm_by_polarisation": {"at 16° from c": 2.02, "along b": 2.05, "at 23° from a": 2.15}, "birefringence_at_long_wavelengths": 0.122, "birefringence_at_589_nm": 0.134, "abbe_number": 41, "onset_of_direct_absorption_at_1_per_μm_eV": 5.85, "onset_above_band_gap_eV": 0.3, "onset_of_direct_absorption_at_10_per_μm_eV": 6.09, "direct_absorption_at_589_nm_per_μm": 0, "efficiency_of_an_ideal_solar_cell_0.5_μm_thick_by_direct_absorption_percent": 0.0}, "measured": ["Measured on LaTaO4 (monoclinic P21/c): electronic permittivity 4.63 (ceramic, 300 K, infrared reflectivity fit)."], "structure": {"cell": {"a": 5.32, "b": 5.721, "c": 5.48, "beta": 96.62}, "sites": [["La", "2e", 0, 0.2339, 0.25], ["Ta", "2f", 0.5, 0.6817, 0.25], ["O", "4g", 0.2599, 0.102, 0.6156], ["O", "4g", 0.28, 0.4375, 0.9941]], "relaxed_in": "r²SCAN", "starting_structure": "a calculated one from the Alexandria database"}, "ground_state": {"method": "r²SCAN", "program": "dft", "energy_above_hull_meV_per_atom": 0, "magnetic_order": "none"}, "notes_on_the_results": {"notes": ["Every transition is moved up by 1.13 eV, which makes the least direct gap 5.83 eV, as in HSE06. The band gap in HSE06 is 5.55 eV, and without phonons nothing is absorbed between the two.", "The transition across r²SCAN's least direct gap, at a point near k = (0.5, 0.5, −0.38), is weak: its Kane energy 2|p|²/m is 0.21 eV, as a mean over polarisations. The first transition at that point whose mean Kane energy is 1 eV or more lies 0.88 eV higher.", "Some polarisation reaches 1 per μm at 5.84 eV, and at 5.99 eV all of them do, a spread of 0.15 eV. The first polarisation lies at 18° from a and the last at 4° from c, 83° apart.", "Up to 13 eV, the mean ε₂, smoothed, has peaks of 6.1 at 7.5 eV and 5.6 at 11.2 eV."]}, "run_times": {"this_property": ["HSE06 single point with band energies (12 atoms, 36 k-points, bands at 9 k-points): 15 s on 16 vCPUs (AMD EPYC).", "r²SCAN single point with independent-particle optics, 2 runs (12 atoms, 96 k-points): 14 s (1 k-point for the optics, 58 empty bands) and 3.6 min (71 empty bands) on 4 vCPUs (AMD EPYC).", "Together these used 19 vCPU-minutes."]}}